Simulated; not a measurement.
{"formula": "Sc2RuAl", "space_group": "P4/mmm", "property": "plasma frequency and Fermi velocity", "method": {"name": "r²SCAN", "program": "The DFT code and BoltzTraP2 26.3.1", "known_error": "In our tests on 28 metals, its plasma frequencies missed the measured ones by 13% in the median and were mostly too high, most of all in the magnets Fe and FeSn, at 1.7 and 2.6 times the measured."}, "notes": ["BoltzTraP2 interpolated the bands from 273 irreducible k-points. The sums over the Fermi surface are at 300 K, without spin–orbit coupling. The plasma frequency is Drude's, unscreened. All electrons are taken to have one mean free path λ, which isn't calculated. Correlations that make electrons heavier are left out."], "caution": "The crystal's structure or ground state is in some doubt; see the notes after the results.", "structure": {"cell": {"a": 4.564, "c": 3.388}, "sites": [["Sc", "2e", 0, 0.5, 0.5], ["Ru", "1a", 0, 0, 0], ["Al", "1c", 0.5, 0.5, 0]], "relaxed_in": "r²SCAN", "starting_structure": "a calculated one from the Open Quantum Materials Database"}, "values": {"plasma_frequency_eV": 4.35, "rms_fermi_velocity_1e5_m_per_s": 5.68, "resistivity_times_mean_free_path_1e-16_ohm_m2": 15.1, "lowest_plasma_frequency_eV": 4.15, "highest_plasma_frequency_eV": 4.45, "resistivity_times_mean_free_path_along_best_axis_1e-16_ohm_m2": 14.0, "resistivity_times_mean_free_path_along_worst_axis_1e-16_ohm_m2": 17.8}, "ground_state": {"method": "r²SCAN", "program": "dft", "energy_above_hull_meV_per_atom": 60, "magnetic_order": "none"}, "notes_on_the_results": {"notes": ["The plasma frequency is 4.45 eV in the ab plane and 4.15 along c, with a root mean square of 4.35. On their own k-mesh, these sums have 0.40 states per eV and atom at the Fermi level.", "The resistivity times λ is 14.0 × 10⁻¹⁶ Ω m² in the ab plane and 17.8 along c, with a harmonic mean of 15.1.", "The remaining notes are on the crystal's structure and ground state.", "The crystal lies 60 meV per atom above another structure of this formula, one built by analogy with a form of Sc₂RuIn, in space group P4/mmm too but with its atoms arranged differently."]}, "run_times": {"this_property": ["r²SCAN single point with band energies, 3 runs (4 atoms, 576 k-points): from 4 s (bands at 110 k-points) to 14 s (bands at 320 k-points) on 4 vCPUs, summing to 23 s.", "BoltzTraP2, band interpolation and Boltzmann transport, 2 runs (4 atoms, 2 bands): 5 s (110 irreducible k-points) and 6 s (273 irreducible k-points) on 4 vCPUs (AMD EPYC).", "Together these used 2.3 vCPU-minutes."]}}